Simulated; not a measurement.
{"film": "amorphous In–Ga–Zn oxide (In:Ga:Zn = 2:1:2)", "defect": "an oxygen vacancy", "method": "Plane-wave PAW DFT in VASP 6.6.1, with the potentials In_d, Ga_d_GW, Zn, O and H, at 450 eV, in a periodic amorphous cell of about 72 metal atoms, made self-consistent at the one k-point (¼, ¼, ¼). Each run begins with a rough one in PBEsol, which in a charged cell gives a BRMIX warning, as it starts from neutral atoms. Every run is a single point at a structure that r²SCAN relaxed in our DFT code, in a cell that a learned potential had quenched. A defect's structure is a minimum from a search about one site. It needn't be the lowest there, nor its charge the stable one. The cell has one defect for about 100 O, and a uniform background cancels any charge. Its O are matched to the perfect film's by the least movement, which also names any vacant site, and a distance from the defect is from the nearest of that site and its H. r²SCAN and LAK are meta-GGAs, and HSE06 is a screened hybrid. A shift is a core electron's binding energy, as XPS sees it, less its element's mean in the perfect cell. An initial-state shift has no hole, and is that of the depth of r²SCAN's 1s level, for the metals too. A shift with the hole comes from the cost in total energy of taking an electron from one atom's O 1s, In 3d, Ga 2p or Zn 2p shell and out of the cell, while the valence electrons relax, without spin, and the atoms and the other core electrons are held. That cost less the 1s level's depth is set against its mean over eight O, or two atoms of that metal, drawn at random from the perfect cell, and the difference is added to the initial-state shift. A defect's cell is aligned with the perfect one on the levels of the half of the atoms that lie furthest from the defect. The atoms described are any hydroxyl's O, the nearest metal to any H on metal and, where electrons are trapped, the nearby metal or pair of metals whose spheres gain most s electrons in r²SCAN. Beside an H, those must also match the metals that hold the electrons in our DFT code. If that leaves no O or no metal, the most changed one is added, which is that within 4 Å whose 1s level the defect moves most, up or down. In, Ga and Zn count as bonded to O within 2.65, 2.35 and 2.5 Å, and to H within 2.45, 2.2 and 2.25, and H to O within 1.3.", "film's_making": "The film is modelled by 7 cubic, periodic and stoichiometric cells of 161 atoms, with no surface and no hydrogen of their own. A learned potential cooled each from a melt, at 10 K/ps from 1,900 to 700 K, at no pressure. 1 more of this film's cells was dropped for beginning to crystallise. r²SCAN relaxed the cells to zero pressure, though a cube keeps a shear stress of about 1 GPa, and aged them: it put a vacancy (neutral, and +2) or a proton at each O, or a hydride beside each metal atom, relaxed, undid that and relaxed again, and kept any form that was over 0.04 eV lower with no O–O or metal–metal bond. A wider search can still find lower ones. A sputtered or ALD film isn't made so, and its structure may differ.", "known_errors": "An initial-state shift can have the wrong sign beside a defect: in our first 450 or so defects, r²SCAN's hole added 0.4 to 1.0 eV at a hydroxyl, and took 0.3 to 1.0 eV from a metal with trapped electrons, 0.2 ± 0.1 from a hydride's metal and 0.1 ± 0.2 from an O beside a vacancy. Beside a charged defect that was alone, with no free carriers, the shifts would be roughly 0.2 eV higher for each positive charge and lower for each negative one, which can be 100% of them, and that isn't added. The few drawn atoms leave the zero of the shifts with a hole unsure by about 0.04 eV, or 8% of a shift of 0.5 eV. In five defects' cells, a cutoff of 600 eV or four k-points moved r²SCAN's shifts by at most 0.01 eV, or 2% of their mean size. Between gases, such shifts were within about 5% of those of PySCF with all electrons, though each metal had only two or three gases. No larger cell was tried, and no second code has repeated a film.", "lab_check": "Against hydroxyls' measured O 1s shifts in eight crystalline hydroxides and oxyhydroxides, r²SCAN's were 14% (0.16 eV) off on average, mostly too small, which passes our bar of 25%. LAK's and HSE06's were 12% off. In amorphous InGaZnO₄, ZnGa₂O₄ and ZnAl₂O₄, seven separations of O 1s from a metal's line, less the same in that metal's own oxide, were 92% (0.23 eV) off in r²SCAN, which misses that bar, though the sources themselves scatter by 0.1 to 0.3 eV. The shifts of metal–metal bonds in GaSe and InSe had the right sign and were 33% too small, but are too few for a test. No shift at a vacancy or a hydride was checked.", "series": "XPS shifts: oxygen vacancies in amorphous In–Ga–Zn oxide (In:Ga:Zn = 2:1:2)", "cell": {"name": "cell 6, site 78", "atoms_with_no_defect": "In28 Ga14 Zn28 O91", "side_Å": 12.82, "film's_density_g/cm³": 6.03}, "charge": "+2", "metals_about_the_vacant_site_in_the_perfect_film": "In3Zn", "atoms_within_4_Å_of_the_defect_or_described_below,_by_their_numbers_in_this_cell,_xyz_in_Å": "the vacant site: 0.00 0.00 0.00; O 151: 0.97 -0.29 -1.59; Zn 68: -0.77 0.28 -1.82; O 83: -0.05 -1.67 1.47; In 5: 1.47 -1.69 -0.21; In 10: -0.18 2.32 1.19; Zn 69: 1.06 -0.30 2.52; O 140: -2.56 0.09 -1.39; O 128: -0.33 1.00 2.77; O 70: 2.54 -0.91 1.47; O 104: 0.55 3.00 -0.59; In 20: -2.16 -1.82 1.54; O 141: 2.12 2.22 1.39; O 71: -2.13 -2.73 -0.38; O 134: -2.23 2.65 0.75; O 84: -0.55 1.90 -2.95; Ga 40: 2.44 2.53 -0.56; Zn 59: -3.38 1.24 0.10; Zn 47: 1.75 0.73 -3.10; O 92: -3.37 -0.15 1.50; O 121: 0.76 -3.62 -0.55; O 115: 3.72 1.19 -0.51", "atoms": [{"line": "O 1s of atom 115", "is": "the most changed O within 4 Å", "neighbours_(and_how_many_O_each_metal_has)": "Ga at 1.86 Å (5 O), Zn at 1.89 Å (5 O), Zn at 1.90 Å (4 O)", "from_the_defect_Å": 3.94, "in_the_perfect_film": "Ga at 1.91 Å (5 O), Zn at 1.93 Å (4 O), Zn at 1.97 Å (5 O)", "moved_from_there_Å": 0.59, "initial-state_shift_in_r²SCAN_eV": -0.52, "of_which_the_change_from_the_perfect_film_eV": -0.53, "shift_with_the_hole_eV": {"r²SCAN": -0.36, "LAK": -0.36, "HSE06": -0.41}}, {"line": "Zn 2p of atom 68", "is": "the most changed metal within 4 Å", "neighbours": "O at 1.85, 1.86 and 1.99 Å; nearest metal Zn at 2.86 Å", "from_the_defect_Å": 1.99, "in_the_perfect_film": "O at 1.98, 1.98, 1.99 and 2.11 Å; nearest metal Zn at 2.89 Å", "moved_from_there_Å": 0.17, "initial-state_shift_in_r²SCAN_eV": 0.82, "of_which_the_change_from_the_perfect_film_eV": 0.5, "shift_with_the_hole_eV": {"r²SCAN": 0.69, "LAK": 0.68, "HSE06": 0.71}}], "other_atoms_within_4_Å": {"columns": "the atom (and its neighbours), its distance from the defect in Å, its initial-state shift in r²SCAN, and the change in that from the perfect film, in eV", "rows": ["O 151 (InZn2, was InZn3) 1.89 0.21 -0.28", "O 83 (In2Zn2) 2.22 0.00 0.09", "In 5 (5 O) 2.25 0.13 -0.34", "In 10 (5 O, was 6 O) 2.61 -0.17 0.23", "Zn 69 (4 O) 2.75 0.19 0.15", "O 140 (GaZn3) 2.92 0.17 0.29", "O 128 (In2Zn) 2.96 -0.02 0.28", "O 70 (In2Zn2) 3.07 0.05 -0.03", "O 104 (InGa2) 3.11 0.29 0.18", "In 20 (5 O, was 4 O) 3.21 0.09 0.07", "O 141 (In2GaZn) 3.37 -0.26 0.10", "O 71 (InGaZn) 3.49 -0.28 -0.08", "O 134 (In2Zn) 3.54 -0.53 0.06", "O 84 (InGaZn) 3.55 -0.20 -0.10", "Ga 40 (5 O) 3.56 -0.10 -0.12", "Zn 59 (4 O) 3.61 -0.58 -0.18", "Zn 47 (4 O) 3.63 -0.15 -0.12", "O 92 (In2Zn) 3.69 -0.53 -0.18", "O 121 (In2Ga) 3.74 -0.16 0.01"]}, "initial-state_shifts_in_r²SCAN_of_the_cell's_90_O": {"mean_change_from_the_perfect_film_of_the_13_within_4_Å_eV": -0.01, "greatest_eV": {"here": 0.94, "at_the_same_sites_in_the_perfect_film": 0.73}, "number_over_+0.8_eV": {"here": 1, "at_the_same_sites_in_the_perfect_film": 0}}, "rough_addition_to_the_shifts_beside_the_defect_if_it_were_alone,_with_no_background_or_free_carriers,_as_a_point_charge_in_the_film's_calculated_static_permittivity_eV": 0.4, "mean_seconds_for_one_hole_on_16_vCPUs,_with_the_last_two_starting_from_r²SCAN's_orbitals": {"the start in PBEsol": 188, "r²SCAN": 319, "LAK": 442, "HSE06": 2294}, "run_times": ["r²SCAN ground state, with core levels and field gradients, in VASP, 2 runs (160 to 161 atoms): 481 to 590 s each on 16 vCPUs (AMD EPYC, Intel Xeon).", "single points with a core hole in r²SCAN, then LAK, then HSE06, in VASP, 2 runs (160 atoms): 3,028 to 3,461 s each on 16 vCPUs (AMD EPYC, Intel Xeon).", "LAK ground state, with core levels and field gradients, in VASP (160 atoms): 460 s on 16 vCPUs (AMD EPYC).", "HSE06 ground state, with core levels and field gradients, in VASP (160 atoms): 3,843 s on 16 vCPUs (AMD EPYC)."]}